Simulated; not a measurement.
{"formula": "CaAuGe", "space_group": "Pnma", "property": "orbital make-up of the electronic states", "method": {"name": "r²SCAN, with Löwdin's projections of the states", "program": "our DFT code", "known_error": "In our tests on 61 crystals, our DFT code and VASP agreed within 0.05 eV on a centre and 1 point on a share nine times in ten, but another choice of orbitals often changes a share by 10 to 60% of itself, and typically moves a centre by 0.1 eV, or by 0.3 for an early metal's d and 0.7 for a metal's p."}, "notes": ["Our DFT code projects the states on free atoms' orbitals, made orthogonal by Löwdin's method, and our own script averages over energy, so counts and shares are approximate.", "A shell's centre is the mean energy of the middle 80% of its filled states, over all its element's atoms, and its marks are the means around their 10% and 90% points. Its count includes its share of the bonds, so a formally empty shell has one too.", "Energies are from the Fermi level, and states are counted down to −12 eV, or −17 for Ge 4s and Ge 4p. A shell may have gaps between its marks, so its centre is a mean and needn't be a level. Weight in a distant band can pull a mark far out, and the centre too.", "Densities of states are of both spins, and are converged to about 5%, except beside narrow peaks and in dips. Those at the Fermi level are averaged over about 0.1 eV, so beside a steep edge they take in its tail.", "The rest of the states lies in shells that aren't named, such as most elements' outer s, or in no orbital, as between the atoms. Most metals' empty p shells aren't projected on, so their neighbours' counts and shares take in part of that weight.", "The empty d shell of Ca is projected on for the shares, and not for the counts.", "The d shell of Ca is wide enough to take in part of the neighbours' states, so its weight at the Fermi level can be too high.", "These states are calculated without spin–orbit coupling, which would split Au 5d."], "caution": "The crystal's structure or ground state is in some doubt; see the notes after the results.", "values": {"filled_shells": {"Au 5d": {"electrons_per_atom": 9.7, "centre_eV": -5.11, "lower_mark_eV": -5.9, "upper_mark_eV": -3.8}, "Ge 4s": {"electrons_per_atom": 1.6, "centre_eV": -8.69, "lower_mark_eV": -10.6, "upper_mark_eV": -3.1}, "Ge 4p": {"electrons_per_atom": 3.6, "centre_eV": -2.93, "lower_mark_eV": -6.0, "upper_mark_eV": -0.7}}, "states_at_the_fermi_level_per_eV_per_atom": 0.24, "mean_states_per_eV_per_atom_in_ranges_from_the_fermi_level": {"−1.5 to 0 eV": 0.36, "−0.3 to 0 eV": 0.27, "0 to 0.3 eV": 0.21, "0 to 1.5 eV": 0.31}, "shares_at_the_fermi_level_percent": {"Ge 4p": 47, "Ca 3d": 27, "Au 5d": 10, "Ge 4s": 3, "the rest": 13}, "states_at_the_fermi_level_per_eV_per_atom_of_its_element": {"Ca 3d": 0.2, "Au 5d": 0.071, "Ge 4s": 0.024, "Ge 4p": 0.34}}, "structure": {"cell": {"a": 21.61, "b": 4.516, "c": 7.751}, "sites": [["Ca", "4c", 0.0008, 0.25, 0.2174], ["Ca", "4c", 0.1663, 0.25, 0.2923], ["Ca", "4c", 0.3328, 0.25, 0.2084], ["Au", "4c", 0.0942, 0.25, 0.9175], ["Au", "4c", 0.2383, 0.25, 0.9136], ["Au", "4c", 0.432, 0.25, 0.9172], ["Ge", "4c", 0.0693, 0.25, 0.5913], ["Ge", "4c", 0.2718, 0.25, 0.5836], ["Ge", "4c", 0.3962, 0.25, 0.5867]], "relaxed_in": "r²SCAN", "starting_structure": "a measured one from the Crystallography Open Database"}, "ground_state": {"method": "r²SCAN", "program": "our DFT code", "energy_above_hull_meV_per_atom": 0, "magnetic_order": "none"}, "notes_on_the_results": {"notes": ["Within 1.5 eV of the Fermi level the density of states, per eV and atom and averaged over about 0.1 eV, is highest (0.54) at the lower end of that range. Within 1.5 eV of the Fermi level it is lowest (0.18) at +0.30 eV.", "The remaining notes are on the crystal's structure and ground state.", "Learned potentials relaxed some other structures of this formula and put them higher, and DFT didn't calculate them, so one may still be lower."]}, "run_times": {"this_property": ["Our DFT code, r²SCAN single point with density of states, 2 runs (36 atoms, 120 k-points, 405-point k-mesh for the density of states): 3.8 to 4.3 min each on 16 vCPUs (AMD EPYC).", "Of these, the runs added for the analysis of the shells (methods run: r²SCAN) used 61 vCPU-minutes.", "Of these, the runs added for the analysis of the Fermi level (methods run: r²SCAN) used 69 vCPU-minutes.", "A calculation may also rest on runs that weren't added for it."]}}